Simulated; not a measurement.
{"formula": "Zn2(SeO4)(TeO3)", "space_group": "P2_1", "property": "spin–orbit splittings at the band edges", "method": {"name": "r²SCAN with spin–orbit coupling", "program": "dft", "known_error": "In our tests on 11 semiconductors with no atom heavier than tellurium, r²SCAN's split-off energies were typically 5% under the measured ones (in Carrier and Wei, arXiv:cond-mat/0403409), while its gaps are usually too narrow, and its spin splittings have had only one test against measurement (Sakano et al., arXiv:1205.3005)."}, "notes": ["The bands, and so the gap, were made self-consistent with spin–orbit coupling, with no atom moved.", "Coordinates of k are in the reciprocal axes of the conventional cell.", "The remaining notes are on the crystal's structure and ground state.", "The gap in r²SCAN is typically 20 to 30% too narrow, by our tests."], "values": {"r²SCAN_gap_without_the_coupling_eV": 4.06, "r²SCAN_gap_with_the_coupling_eV": 4.04, "valence_top_at": "near k = (0.5, 0.46, −0.5)", "conduction_bottom_at": "near k = (0.04, 0, 0)", "valence_spin_splitting_meV": 6, "valence_spin_splitting_coefficient_α_eV_Å": 0.09, "conduction_spin_splitting_meV": 23, "conduction_spin_splitting_coefficient_α_eV_Å": 0.23}, "structure": {"cell": {"a": 5.189, "b": 8.184, "c": 7.206, "beta": 101.9}, "sites": [["Zn", "2a", 0.0084, 0, 0.2441], ["Zn", "2a", 0.4587, 0.1928, 0.0202], ["Te", "2a", 0.0083, 0.9157, 0.8284], ["Se", "2a", 0.4568, 0.2977, 0.5766], ["O", "2a", 0.1806, 0.7109, 0.8498], ["O", "2a", 0.2142, 0.3762, 1.0005], ["O", "2a", 0.2378, 0.8493, 0.4312], ["O", "2a", 0.2478, 1.0015, 0.0438], ["O", "2a", 0.2902, 0.4601, 0.616], ["O", "2a", 0.31, 0.2241, 0.3665], ["O", "2a", 0.4605, 0.1536, 0.7381]], "relaxed_in": "r²SCAN", "starting_structure": "a calculated one from the Open Quantum Materials Database"}, "ground_state": {"method": "r²SCAN", "program": "dft", "energy_above_hull_meV_per_atom": 38, "magnetic_order": "none"}, "notes_on_the_results": {"notes": ["Without the coupling, neither edge is a threefold level that lies clear of the other bands, so no split-off energy is given.", "Spins at the valence edge: the band's two branches lie 5.7 meV apart. The edge lies 0.032 Å⁻¹ from the zone-boundary point k = (0.5, 0.5, −0.5), where time reversal makes them meet, and 1.5 meV higher than the band there. Near that point they part by 2αk, with a linear coefficient α of 0.09 eV Å along [0 1 0] and next to nothing across it. The spins keep mostly to one axis, along [0 1 0]. Their component along it makes up 100% of their squared length, with each direction of k weighted by its splitting squared. Rashba's pattern makes up 0% of the spins' squared length, with the same weights.", "Spins at the conduction edge: the band's two branches lie 23 meV apart. The edge lies 0.052 Å⁻¹ from Γ, where time reversal makes them meet, and 3.9 meV lower than the band there. Near Γ they part by 2αk, with a linear coefficient α of 0.23 eV Å along [3 0 1], 0.14 roughly along [1 0 −3], and next to nothing at right angles to both. The spins circle round the point at right angles to k, in Rashba's pattern. Their component along any one axis makes up at most 72% of their squared length, with each direction of k weighted by its splitting squared. Rashba's pattern makes up 88% of the spins' squared length, with the same weights."]}, "run_times": {"this_property": ["r²SCAN+SOC single point with band energies (22 atoms, 36 k-points, with a search for the band edges over many further k-points): 92 s on 16 vCPUs (AMD EPYC)."]}}